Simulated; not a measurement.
{"formula": "K3Mo10O30", "space_group": "C2/m", "property": "sound speeds, the Debye temperature, and rough estimates of the thermal conductivity", "method": {"name": "Christoffel's equation for sound, starting from the crystal as relaxed in revPBE", "program": "dft", "run_in": "revPBE", "by_quantity": ["Debye temperature, longitudinal speed of sound, transverse speed of sound: revPBE, from the elastic constants"], "in_general": "The elastic constants, from strained cells in the ground state's own method, give the speeds and the Debye temperature. Cahill's model gives the conductivity of a glass, and Slack's formula a rough one for the crystal, with no scattering calculated and the anharmonicity guessed from Poisson's ratio. In our test on 51 measured crystals, with r²SCAN's elastic constants, Slack's was typically off by a factor of 2.6, either way. The ground state's own program gives the stresses. Our own scripts fit the elastic constants to them, and apply the published formulas."}, "caution": "Some of these results are doubtful; see the notes after them.", "values": {"longitudinal_sound_speed_of_a_polycrystal_in_km/s": 3.97, "shear_sound_speed_of_a_polycrystal_in_km/s": 2.29, "Debye_mean_of_the_sound_speeds_in_km/s": 1.98, "highest_sound_speed_in_any_direction_in_km/s": 7.36, "lowest_sound_speed_in_any_direction_in_km/s": 1.18, "acoustic_impedance_of_a_polycrystal_in_MRayl": 14.9, "Debye_temperature_from_the_elastic_constants_in_K": 234, "least_lattice_thermal_conductivity_at_300_K_by_Cahill's_model_in_W/(m_K)": 0.7, "lattice_thermal_conductivity_at_300_K_by_Slack's_formula_in_W/(m_K)": null}, "structure": {"cell": {"a": 20.124, "b": 7.598, "c": 10.639, "beta": 122.15}, "sites": [["K", "2a", 0, 0, 0], ["K", "4i", 0.3108, 0, 0.7649], ["Mo", "4i", 0.2848, 0, 0.3365], ["Mo", "8j", 0.0711, 0.245, 0.4511], ["Mo", "8j", 0.141, 0.2509, 0.8467], ["O", "4e", 0.25, 0.25, 0], ["O", "4i", 0.074, 0, 0.4844], ["O", "4i", 0.145, 0, 0.8299], ["O", "4i", 0.1931, 0, 0.1777], ["O", "4i", 0.2665, 0, 0.4774], ["O", "4i", 0.3451, 0, 0.1891], ["O", "4i", 0.4216, 0, 0.5166], ["O", "8j", 0.0403, 0.2517, 0.6494], ["O", "8j", 0.0995, 0.2757, 0.9493], ["O", "8j", 0.0868, 0.2426, 0.3089], ["O", "8j", 0.177, 0.2605, 0.6504]], "relaxed_in": "revPBE", "starting_structure": "a measured one from the Crystallography Open Database"}, "notes_on_the_results": {"notes": ["Sound, from the elastic constants by the DFT code's revPBE: in a polycrystal 3.97 km/s lengthwise and 2.29 in shear, from a bulk modulus of 33.0 GPa, a shear modulus of 19.7 GPa and a density of 3.75 g/cm³. Its acoustic impedance is 14.9 MRayl.", "The three waves' speeds in km/s are 2.65, 2.00 and 1.94 along a; 7.36, 3.21 and 1.18 along b; 3.34, 2.10 and 1.79 along c. Over all directions they range from 1.18 to 7.36.", "Debye temperature: 234 K, from a mean speed of 1.98 km/s, which is over the single crystal's directions and weights the slowest waves most.", "Cahill's model gives 0.70 W/(m K) at 300 K for the conductivity that its lattice would have as a glass, which is roughly the least that it could have.", "In revPBE it is a metal, whose electrons carry and scatter heat, so Slack's estimate is left out.", "A strain moves atoms by up to 0.14 Å, so a constant may depend on the strain's size."]}, "run_times": {"this_calculation": ["revPBE relaxation in a fixed cell for the elastic constants, 19 runs (43 atoms, 245 k-points): from 4.6 min (9 steps) to 18 min (10 steps) on 16 vCPUs, summing to 3.2 h.", "revPBE single point for the elastic constants (43 atoms, 245 k-points): 93 s on 16 vCPUs (Intel Xeon).", "Together these used 52 vCPU-hours."]}}